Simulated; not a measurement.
{"formula": "CrAuSn4", "space_group": "P4/mcc", "property": "Mössbauer parameters", "of": {"nucleus": "197Au"}, "method": {"name": "r²SCAN", "program": "dft", "known_error": "Those of linear gold(I) were 11 to 38% too small, and those of square-planar gold(III) up to 1.9 mm/s off, most of all where the measured one is near zero. These runs use the DFT code's usual PAW data, as the ground state did."}, "notes": ["The hyperfine field rests on the calculated magnetic order, leaves out its orbital and dipolar parts, which can be as large, and isn't given as a value. It has hardly been tested at this nucleus, and may be several times off.", "Spin–orbit coupling is left out, which can move the gradients at and beside Au and Sn. In our tests it moved some heavy elements' by next to nothing, and Bi's in Bi₂Se₃ by over half.", "The gradients are those of the magnetic state, whose order, uneven filling of the orbitals or slight distortion can give a site a gradient or an asymmetry that the structure's symmetry forbids.", "The line was fitted to shifts from −1.47 to +2.45 mm/s, so one outside that range may be further off.", "The remaining notes are on the crystal's structure and ground state.", "r²SCAN puts the magnetic metals Cr, Fe and Co too low in energy beside many of their compounds, so one that has been made can seem unstable, most of all where that element is among its competing phases. r²SCAN puts grey tin, the reference for Sn, about 0.1 eV per atom too far below white tin, the metal (against the real difference in Mehl et al., arXiv:2010.07168). So a metal's formation energy can be about 0.1 eV too high for each Sn atom, as our fit to measured intermetallics also finds, with a wide scatter. That changes its energy above the hull only where elemental Sn is a competing phase.", "r²SCAN can give a metal moments that are too large, or that the real one lacks, and can choose the wrong order."], "structure": {"cell": {"a": 6.874, "c": 5.74}, "sites": [["Cr", "2a", 0, 0, 0.25], ["Au", "2d", 0.5, 0.5, 0], ["Sn", "8m", 0.1358, 0.3286, 0]], "relaxed_in": "r²SCAN", "starting_structure": "a calculated one from the Alexandria database"}, "values": {"sites": {"Au": {"isomer_shift_mm_per_s": null, "quadrupole_splitting_mm_per_s": 0.57, "Vzz_1e21_V_per_m2": 5.34, "asymmetry": 0, "Vzz_axis": "along c (towards a neighbouring Au)", "contact_hyperfine_field_T": null}}}, "ground_state": {"method": "r²SCAN", "program": "dft", "energy_above_hull_meV_per_atom": 89, "magnetic_order": "antiferromagnetic"}, "notes_on_the_results": {"notes": ["The parameters are for atoms at rest. Velocities are for the γ ray of 77.3 keV. The splitting has the sign of eQVzz, for the ground level's tabulated quadrupole moment Q of +547 mb (Stone, IAEA, INDC(NDS)-0833, 2021).", "At Au the isomer shift comes out as +2.95 mm/s.", "At Au, a coarser mesh of k-points changes the quadrupole splitting by 0.04 mm/s.", "At Au the calculation gives a contact hyperfine field of zero.", "By Löwdin's projections in the DFT code, Au's d orbitals hold 9.64 electrons, and dxy + dx²−y² − (dxz + dyz)/2 − dz² is −0.12, with z along the axis of Vzz. These counts move charge from anions to cations, so they compare only between sites with like neighbours, and to about 0.03 electron. A positive imbalance makes Vzz more positive, but uneven p orbitals, which aren't counted, often outweigh it.", "The isomer shift is against a source in Pt, from the density at the nucleus by a straight line that is fitted to the measured shifts of 12 sites. It misses those by nearly a fifth of their range, so the shift isn't given as a value."]}, "run_times": {"this_property": ["r²SCAN single point with electric field gradients (12 atoms, 686 k-points, spin-polarised): 8.0 min on 4 vCPUs (Intel Xeon).", "r²SCAN single point with electric field gradients on a coarser k-mesh as a check (12 atoms, 300 k-points, spin-polarised): 3.5 min on 4 vCPUs (Intel Xeon).", "r²SCAN single point (12 atoms, 300 k-points, spin-polarised): 55 s on 16 vCPUs (AMD EPYC).", "Together these used 61 vCPU-minutes."]}}